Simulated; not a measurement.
{"formula": "Sr2AgAu7", "space_group": "P-4m2", "property": "Mössbauer parameters", "of": {"nucleus": "197Au"}, "method": {"name": "r²SCAN", "program": "dft", "known_error": "Those of linear gold(I) were 11 to 38% too small, and those of square-planar gold(III) up to 1.9 mm/s off, most of all where the measured one is near zero."}, "notes": ["Spin–orbit coupling is left out, which can move the gradients at and beside Au. In our tests it moved some heavy elements' by next to nothing, and Bi's in Bi₂Se₃ by over half.", "The line was fitted to shifts from −1.47 to +2.45 mm/s, so one outside that range may be further off."], "values": {"sites": {"Au1": {"isomer_shift_mm_per_s": null, "quadrupole_splitting_mm_per_s": 0.83, "Vzz_1e21_V_per_m2": 7.79, "asymmetry": 0, "Vzz_axis": "along c"}, "Au2": {"isomer_shift_mm_per_s": null, "quadrupole_splitting_mm_per_s": 1.12, "Vzz_1e21_V_per_m2": 10.5, "asymmetry": 0, "Vzz_axis": "along c"}, "Au3": {"isomer_shift_mm_per_s": null, "quadrupole_splitting_mm_per_s": 1.24, "Vzz_1e21_V_per_m2": 11.6, "asymmetry": 0, "Vzz_axis": "along c"}, "Au4": {"isomer_shift_mm_per_s": null, "quadrupole_splitting_mm_per_s": -3.1, "Vzz_1e21_V_per_m2": -29.2, "asymmetry": 0.04, "Vzz_axis": "along c (towards a neighbouring Au)"}, "Au5": {"isomer_shift_mm_per_s": null, "quadrupole_splitting_mm_per_s": -3.4, "Vzz_1e21_V_per_m2": -31.4, "asymmetry": 0.38, "Vzz_axis": "along c (towards a neighbouring Au)"}}}, "structure": {"cell": {"a": 4.217, "c": 12.7}, "sites": [["Sr", "2g", 0, 0.5, 0.2546], ["Ag", "1a", 0, 0, 0], ["Au", "1b", 0.5, 0.5, 0], ["Au", "1c", 0.5, 0.5, 0.5], ["Au", "1d", 0, 0, 0.5], ["Au", "2g", 0, 0.5, 0.6455], ["Au", "2g", 0, 0.5, 0.8549]], "relaxed_in": "r²SCAN", "starting_structure": "a calculated one from the Alexandria database"}, "ground_state": {"method": "r²SCAN", "program": "dft", "energy_above_hull_meV_per_atom": 51, "magnetic_order": "none"}, "notes_on_the_results": {"notes": ["The parameters are for atoms at rest. Velocities are for the γ ray of 77.3 keV. The splitting has the sign of eQVzz, for the ground level's tabulated quadrupole moment Q of +547 mb (Stone, IAEA, INDC(NDS)-0833, 2021). A site's number counts its element's sites in the structure's order.", "At Au1 the isomer shift comes out as +2.03 mm/s.", "At Au2 the isomer shift comes out as +1.25 mm/s.", "At Au3 the isomer shift comes out as +1.41 mm/s.", "At Au4 the isomer shift comes out as +3.84 mm/s.", "At Au5 the isomer shift comes out as +4.07 mm/s.", "By Löwdin's projections in the DFT code, Au3's d orbitals hold 9.77 electrons, and dxy + dx²−y² − (dxz + dyz)/2 − dz² is +0.01, with z along the axis of Vzz; Au4's d orbitals hold 9.72 electrons, and dxy + dx²−y² − (dxz + dyz)/2 − dz² is +0.03, with z along the axis of Vzz; Au5's d orbitals hold 9.74 electrons, and dxy + dx²−y² − (dxz + dyz)/2 − dz² is +0.03, with z along the axis of Vzz. These counts move charge from anions to cations, so they compare only between sites with like neighbours, and to about 0.03 electron. A positive imbalance makes Vzz more positive, but uneven p orbitals, which aren't counted, often outweigh it.", "The isomer shift is against a source in Pt, from the density at the nucleus by a straight line that is fitted to the measured shifts of 12 sites. It misses those by nearly a fifth of their range, so the shift isn't given as a value."]}, "run_times": {"this_property": ["r²SCAN single point with electric field gradients (10 atoms, 1,800 k-points): 2.1 min on 4 vCPUs (Intel Xeon).", "r²SCAN single point with electric field gradients on a coarser k-mesh as a check (10 atoms, 864 k-points): 64 s on 4 vCPUs (Intel Xeon).", "r²SCAN single point (10 atoms, 392 k-points): 54 s on 4 vCPUs (AMD EPYC).", "Together these used 16 vCPU-minutes."]}}